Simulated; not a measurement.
{"fragment": "CH2CC", "formula": "C3H2", "face": "δ-Ni₂Si(100)", "about": "Part of a network of reactions for the thermal atomic layer deposition of Ni2Si on itself. The slab was cut from the crystal at rev-vdW-DF2's lattice (a = 5.016, b = 3.715, c = 7.040 Å), and is 6.9 Å thick, with its lowest 44% of atoms held and Ni outermost. In rev-vdW-DF2 it had the lowest surface energy, by only 1 to 3%, of 57 endings of 9 low-index faces that aren't polar, each in its smallest cell, at chemical potentials midway between those of the film's equilibria with its two neighbouring solids. In rev-vdW-DF2's tests of this slab with Cl, CO and an adatom, a finer k-mesh than the energies' moved an energy of adsorption by up to 0.007 eV (0.5%), a wider cell (where the site was the same) by 0.009 eV (0.7%), and more held layers by 0.07 eV (5.0%), where the percentages are of those energies' mean size. The film is taken to be this form of the crystal, though it may grow in another, or be amorphous.", "method": "Plane-wave PAW DFT. rev-vdW-DF2 made the structures and vibrations, from starts that learned potentials proposed, and r²SCAN+rVV10, optB88-vdW and RPBE are single points on those structures. optB88-vdW is close kin to rev-vdW-DF2, so their agreement shows little, and RPBE has no dispersion, so it binds large fragments too weakly. A star marks what is adsorbed. Each fragment is alone in its cell on a clean face, where a film that grows is crowded and rough. Energies are electronic, with no zero-point energy unless they say so. The slab is Ni48Si24, with its lowest 32 atoms held, in a cell of 1.05 nm² by 22.5 Å, with a dipole correction. Its k-mesh is 2×2 shifted for structures and 3×3 for energies, which are extrapolated from a Gaussian smearing of 0.2 eV. Each energy had a search for lower electronic states. rev-vdW-DF2's also tested for a magnet, and the other methods have spin only where it found one. Free molecules and solids were relaxed in rev-vdW-DF2 too, in cells and meshes of their own, and each method has one cutoff for them and the slab. Atoms count as bonded within 1.22 times the sum of their covalent radii plus 0.1 Å, and hollows of different stacking aren't told apart. Wavenumbers are with the slab held still, so by the reduced mass the stretch of a bond to one of its atoms is too low, by up to about half where that atom is much the lighter.", "search": "The learned potential PET-MAD relaxed 112 starts, which were made by docking it at random sites. It then tried 64 changes to the lowest. Another learned potential relaxed 144 more starts. DFT relaxed 5 of the proposed structures.", "known_errors": ["Against 9 binding energies of H, O and small molecules on Ru, Rh and Ir, derived from measurements, the mean absolute error was 0.33 eV (29% of the mean size) in rev-vdW-DF2, 0.49 (43%) in r²SCAN+rVV10, 0.33 (29%) in optB88-vdW and 0.29 (25%) in RPBE. In rev-vdW-DF2, all of them were too strong. RPBE's error is mostly that of NH₃ and two alkanes, which it binds too weakly or not at all. In rev-vdW-DF2, 7 differences between them of over 0.2 eV (0.61 on average) were 25% off, and 100% had the right sign. So rev-vdW-DF2 missed our pass mark (0.2 eV and 25%, with differences under 50% off and 85% right in sign). Trends between faces are barely tested. No measured case had a halogen, a precursor or a large ligand, or was on Mo or a compound.", "A random 75 early fragments were searched again, about three times as hard and from another seed. In rev-vdW-DF2 that found a state over 0.1 eV lower (3% of a mean formation energy) in 6 of them, by at most 0.8 eV. The larger ones among them had had about 50 to 65 starts on PET-MAD, where later ones have 112."], "first_starts_that_became_something_else_on_PET-MAD": {"cyclo[CCCH2]*": 1, "CCH2C*": 1}, "formation_energy_eV": {"reaction": "3 CH4(g) → CH2CC* + 5 H2(g)", "rev-vdW-DF2": 4.29, "r²SCAN+rVV10": 4.61, "optB88-vdW": 4.33, "RPBE": 5.26, "range": "0.97 eV, 21% of their mean size (0.32 eV without RPBE)", "signs": "agree"}, "in_rev-vdW-DF2": {"bonded": "C to 2 Ni and 1 Si; C to 2 Ni; C to 1 Ni", "bonds_to_the_slab_Å": {"C1–Si(s)": [1.81], "C1–Ni(s)": [1.93, 2.17], "C2–Ni(s)": [2.02, 2.31], "C3–Ni(s)": [2.06]}, "own_bonds_Å": {"C1–C2": 1.33, "C2–C3": 1.4, "C3–H4": 1.1, "C3–H5": 1.09}, "bader_charge_e": -1.17, "bader_charges_e": {"C1": -0.95, "C2": -0.25, "C3": -0.08, "H4": 0.06, "H5": 0.06}, "work_function_eV": {"clean": 4.95, "with_it": 4.8}, "d_band_centre_of_the_bonded_atoms_when_clean_eV": -1.52, "largest_move_of_a_slab_atom_Å": 0.34, "wavenumbers_cm-1": "152 209 274 318 368 402 518 642 820 1006 1066 1402 1634 3002 3098", "poses_and_their_eV_above_it_on_the_structures_mesh": [["C to 2 Ni and 1 Si; C to 2 Ni; C to 1 Ni", 0.0], ["C to 2 Ni and 1 Si; C to 2 Ni; C to 1 Ni", 0.05], ["C to 1 Ni (×3)", 0.06], ["C to 3 Ni and 1 Si; C to 2 Ni; C to 1 Ni", 0.12]], "structure_Å": "C1 0.00 0.00 0.59; C2 1.14 0.27 1.24; C3 2.23 -0.17 1.98; H4 2.10 -1.08 2.58; H5 2.92 0.57 2.38; Ni(s) 0.92 -0.31 -1.35; Si(s) -1.36 0.03 -0.60; Ni(s) 0.51 1.78 0.06; Ni(s) 2.88 -0.75 0.11"}, "run_times": ["a search for a fragment's poses with the learned potential PET-MAD (77 atoms): 309 s on 16 vCPUs (AMD EPYC).", "relaxations with a learned potential, and not DFT (77 atoms): 14 s on one shared H100.", "rev-vdW-DF2 relaxation of a slab, 6 runs (72 to 77 atoms): 23 to 106 s each on 16 vCPUs (AMD EPYC, Intel Xeon).", "rev-vdW-DF2 single point on a slab, with a search for lower electronic states, 3 runs (72 to 77 atoms): 21 to 214 s each on 16 vCPUs (AMD EPYC).", "r²SCAN+rVV10 single point on a slab, with a search for lower electronic states, 2 runs (72 to 77 atoms): 89 to 153 s each on 16 vCPUs (AMD EPYC).", "optB88-vdW single point on a slab, with a search for lower electronic states, 2 runs (72 to 77 atoms): 32 to 83 s each on 16 vCPUs (AMD EPYC, Intel Xeon).", "RPBE single point on a slab, with a search for lower electronic states, 2 runs (72 to 77 atoms): 26 to 33 s each on 16 vCPUs (AMD EPYC).", "rev-vdW-DF2 force constants of an adsorbate by finite differences in the DFT code (77 atoms): 723 s on 16 vCPUs (Intel Xeon)."]}